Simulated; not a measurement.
{"formula": "Cs2AgBiCl6", "space_group": "Fm-3m", "property": "relaxed structure and ground state", "method": {"name": "r²SCAN+D4", "program": "dft", "in_general": "The crystal is relaxed with density functional theory in a plane-wave PAW code, using r²SCAN+D4, with spin. That is r²SCAN, a meta-GGA functional, with the D4 correction for dispersion forces. DFT starts from a learned potential's guess (PET-MAD or PET-OMat) where that lies near the starting structure, and from the starting structure too where the guess goes far. A few collinear magnetic orders are tried wherever a moment survives, and the relaxation keeps the starting symmetry unless such an order lowers it. All this is at 0 K, for perfectly ordered crystals, without zero-point energy, spin–orbit coupling or a Hubbard U. D4 adds an attraction between pairs of atoms, whose strength goes by their elements, their numbers of neighbours and their estimated charges, and a term for triples. For many elements the pairs' strength can change abruptly with the number of neighbours, which put steps of up to 40 meV per atom in the energies of their measured crystals as we scaled the cells. Such steps turned up with Be, Na, Mg, K, Ca, Cr, Mn, Fe, Co, Ni, Rb, Sr, Tc, Ru, Pd, In, Sn, Cs, Ba, Eu, Re, Os, Tl and Pb, though seldom with some of them. Smaller ones, of up to about 7 meV per atom, also turned up with some of the other elements, most often Mo and W.", "caveats": ["Spin–orbit coupling, which is left out, may narrow this gap. In our tests on 266 insulators with bismuth, pooled over methods from PBE and r²SCAN to hybrids and G₀W₀, it took 0.45 eV off the gap in the median, and up to 1.7."]}, "notes": ["The dispersion term of r²SCAN+D4 can change abruptly with an atom's number of neighbours. As we scaled measured crystals' cells, this put steps of up to 5 meV per atom in the energies of some with Cs. We didn't check this crystal or its elements' references for such a step. One could make its cell and energy wrong."], "values": {"volume_Å3_per_atom": 31.23, "density_g_per_cm3": 4.23, "formation_energy_eV_per_atom": -1.624, "band_gap_eV": 2.18, "least_direct_gap_eV": 3.19, "magnetic_order": "none"}, "structure": {"cell": {"a": 10.77}, "sites": [["Cs", "8c", 0.25, 0.25, 0.25], ["Ag", "4a", 0, 0, 0], ["Bi", "4b", 0.5, 0.5, 0.5], ["Cl", "24e", 0.2491, 0, 0]], "relaxed_in": "r²SCAN+D4", "starting_structure": "a measured one from the Crystallography Open Database", "before_relaxation": {"space_group": "Fm-3m", "cell": {"a": 10.793}, "sites": [["Cs", "8c", 0.25, 0.25, 0.25], ["Ag", "4a", 0, 0, 0], ["Bi", "4b", 0.5, 0.5, 0.5], ["Cl", "24e", 0.2522, 0, 0]]}}, "measured": ["Measured at an unlisted temperature: a = 10.793 Å (Gao et al., RSC Advances, 2024; COD 7249637). The relaxed volume is 0.6% smaller. In the measured cell, the relaxed fractional coordinates put every atom within 0.04 Å of its measured place."], "notes_on_the_results": {"notes": ["Relaxed Cs₂AgBiCl₆: space group Fm-3m, 10 atoms in the primitive cell, 31.23 Å³ per atom, 4.23 g/cm³", "Neighbours: Cs has 12 Cl at 3.81 Å [CsCl₁₂ cuboctahedron]. Ag has 6 Cl at 2.68 Å [AgCl₆ octahedron]. Bi has 6 Cl at 2.70 Å [BiCl₆ octahedron]. Cl has 1 Ag at 2.68 Å, 1 Bi at 2.70 Å (Ag–Cl–Bi 180°) and 4 Cs at 3.81 Å.", "Formation energy: −1.624 eV per atom, from bcc Cs (space group Im-3m), fcc Ag (space group Fm-3m), rhombohedral Bi (space group R-3m) and Cl₂ molecules.", "Magnetism: no moments survive from a start with parallel spins.", "Band gap (r²SCAN+D4): 2.18 eV, indirect, from X to L. The least direct gap is 3.19 eV, at a point near k = (0.78, 0.44, 0.22). Spin–orbit coupling, which is left out, may narrow this gap. In our tests on 266 insulators with bismuth, pooled over methods from PBE and r²SCAN to hybrids and G₀W₀, it took 0.45 eV off the gap in the median, and up to 1.7. Here k is in the reciprocal axes of the conventional cell."]}, "run_times": {"this_calculation": ["r²SCAN+D4 single point, 2 runs (10 atoms): 4 s (5×5×5 k-mesh) and 8 s (3×3×3 k-mesh, spin-polarised) on 4 vCPUs (AMD EPYC).", "r²SCAN+D4 relaxation (10 atoms, 3×3×3 k-mesh, 5 steps): 16 s on 4 vCPUs (Intel Xeon).", "r²SCAN+D4 single point with band energies, 2 runs (10 atoms, 3×3×3 k-mesh): 5 s (bands at 22 k-points) and 6 s (bands at 14 k-points) on 4 vCPUs.", "Together these used 2.6 vCPU-minutes."]}}